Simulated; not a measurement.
{"formula": "HfVO4F", "space_group": "C2/m", "property": "band gap under pressure", "method": {"name": "r²SCAN, from cells of slightly less and more volume with the shape and atoms relaxed, at 0 K", "program": "dft", "known_error": "In our tests of r²SCAN on nine mostly stiff crystals without moments, the gap's dE/d ln V was on average 1.0 eV from the measured one and its dE/dP 7 meV per GPa, though a soft crystal's error per GPa can be many times that."}, "notes": ["The slopes leave out spin–orbit coupling, which can change them.", "The remaining notes are on the crystal's structure and ground state.", "In our tests on thirteen oxides of pentavalent V, the gap in r²SCAN was from 13% narrower than the measured one to 30% wider, and more often wider."], "caution": "Some of these results are doubtful; see the notes after them.", "structure": {"cell": {"a": 8.967, "b": 6.745, "c": 6.49, "beta": 108.62}, "sites": [["Hf", "4i", 0.2147, 0, 0.1036], ["V", "4i", 0.3473, 0, 0.7097], ["O", "4i", 0.2523, 0, 0.4434], ["O", "4i", 0.4573, 0, 0.2341], ["O", "8j", 0.2071, 0.3079, 0.1509], ["F", "4i", 0.0158, 0, 0.8301]], "relaxed_in": "r²SCAN", "starting_structure": "a calculated one from the Alexandria database"}, "values": {"gap_slope_with_pressure_meV_per_GPa": 12.0, "gap_slope_with_log_volume_eV": -1.6, "least_direct_gap_slope_with_log_volume_eV": null, "hydrostatic_bulk_modulus_GPa": 133}, "ground_state": {"method": "r²SCAN", "program": "dft", "energy_above_hull_meV_per_atom": 10, "band_gap_eV": 3.15, "band_gap_with_spin_orbit_eV": 3.15, "magnetic_order": "none"}, "notes_on_the_results": {"notes": ["With 2% less and more volume (steps of 0.02 in ln V), and the shape and atoms relaxed, the pressure changes by +2.76 and −2.58 GPa, which is a bulk modulus of 133 GPa. Each 1% of volume changes a by 0.35%, b by 0.34% and c by 0.40%, and the angles too.", "The r²SCAN gap changes by +34 meV when squeezed and by −30 meV when stretched, so dE/d ln V is −1.60 eV and dE/dP is 12.0 meV per GPa.", "The least direct gap changes by +42 meV when squeezed and by −33 meV when stretched. Those make no single slope. The squeezed side alone gives a dE/d ln V of −2.12 eV and the stretched side −1.66, and neither counts as a result."]}, "run_times": {"this_property": ["r²SCAN relaxation in a fixed cell, 9 runs (14 atoms, 243 k-points): from 16 s (6 steps) to 40 s (5 steps) on 16 vCPUs, summing to 4.1 min.", "r²SCAN single point with band energies (14 atoms, 48 k-points, bands at 84 k-points): 6 s on 16 vCPUs (Intel Xeon).", "r²SCAN single point with band energies, 2 runs (14 atoms, 48 k-points, bands at 62 k-points): 8 s each on 4 vCPUs (AMD EPYC).", "Together these used 68 vCPU-minutes."]}}